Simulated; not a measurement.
{"formula": "BiPO4", "space_group": "P2_1/m", "property": "point defect", "of": {"defect": "interstitial H"}, "method": {"name": "r²SCAN supercell at one k-point, searched from several starting structures in PBEsol, corrected for its size, and set against HSE06's band edges", "program": "VASP 6.6.1, with our DFT code for the band edges and the permittivity, and pydefect 0.10.1 for the correction", "known_error": "Hydrogen's levels were 0.07 eV from measured ones on average in eight semiconductors, though in wide gaps it came out deep where a shallow state is also seen; formation energies were 0.5 eV off for Schottky and Frenkel pairs, nearly all in halides, and a like calculation of neutral oxygen vacancies was 0.8 eV off."}, "notes": ["Charges from +1 to −1 were calculated, in a supercell of 48 atoms whose images lie 9.5 Å apart. There, at one mean-value k-point, away from Γ, VASP relaxed eleven defect structures with PBEsol, and then, with r²SCAN, the best at each charge that the defect held. A relaxation stops, often at its first step in the second functional, once it is predicted to gain under 4 meV more in the first or 8 meV in the second, and that gain is counted. One that runs out of steps may have up to 50 meV left. The size correction (after Kumagai and Oba) uses a static permittivity of 9 to 33 by axis.", "Only its likeliest places were calculated, so a lower one may have been missed. Only the nearest neighbours are listed, so longer bonds may be left out. In such a compound of Bi, HSE06's gap may be too wide as well as too narrow, and the levels' depths err with it. The edges' error also passes into the formation energies of charged states, and of those with a shallow or localised carrier.", "The remaining notes are on the crystal's structure and ground state.", "With spin–orbit coupling a gap in r²SCAN is usually too narrow, so it needn't be nearer the real one than the gap without."], "caution": "Some of these results are doubtful; see the notes after them.", "structure": {"cell": {"a": 4.729, "b": 7.105, "c": 4.883, "beta": 96.7}, "sites": [["Bi", "2e", 0.1627, 0.25, 0.1398], ["P", "2e", 0.6933, 0.25, 0.6259], ["O", "2e", 0.3675, 0.25, 0.605], ["O", "2e", 0.7639, 0.25, 0.324], ["O", "4f", 0.1741, 0.5801, 0.2094]], "relaxed_in": "r²SCAN", "starting_structure": "a calculated one from the Materials Project"}, "values": {"host_band_gap_eV": 5.29, "stable_charges": [1, -1], "transition_levels": [{"charges": "+1/-1", "above_valence_band_eV": 3.74, "below_conduction_band_eV": 1.55}], "formation_energy_with_fermi_level_at_valence_band_top_eV": {"+1": -1.8, "-1": 5.68}, "formation_energy_with_fermi_level_in_mid_gap_eV": 0.84, "growth_for_these_energies": {"favours_the_defect": "most", "chemical_potentials_from_elements_at_0_K_eV": {"H": -0.71}, "in_equilibrium_with": ["H₂ gas at 1000 K and 1 bar"]}}, "ground_state": {"method": "r²SCAN", "program": "our DFT code", "energy_above_hull_meV_per_atom": 0, "magnetic_order": "none"}, "notes_on_the_results": {"notes": ["Aligned by the mean electrostatic potential, HSE06's valence-band top lies 0.56 eV below r²SCAN's, and its conduction-band bottom 0.22 eV above r²SCAN's, whose gap is 4.51 eV with the supercell's settings. These values leave out spin–orbit coupling, which narrows the ground state's gap by 0.65 eV. Unless it is said below, a deep level stays put while those edges move, so its depth changes by that edge's shift.", "The level (+1/−1) takes more than one electron at once (negative U), and there the charge 0 lies 0.29 eV higher with its electron self-trapped (and its self-interaction taken out).", "At a charge of +1, it has 1 O at 1.01 Å. At a charge of −1, it has 2 Bi at 1.96 to 2.28 Å and 1 O at 2.38 Å.", "The following capture's numbers are only for information, and aren't settled, since one of its two states is never stable. At a charge of 0 the defect can capture a hole from the valence-band top, which frees 4.04 eV. The atoms then move, by 6.3 amu^½ Å in mass-weighted distance, and give 1.72 eV to phonons, so the emission peaks at 2.32 eV. Of that relaxation, 0.50 eV is the correction for the cell's size, mostly for the ions' polarisation beyond it. The motion and its forces are only those within the cell. By the forces that set off that motion, the phonons' mean energy is 44 meV, and so the Huang–Rhys factor is 39. That makes the band 0.65 eV wide at half its height in the cold, and 0.78 eV at 300 K. The two states' parabolas cross 0.78 eV up, which is the classical barrier to capture without light. Any error in HSE06's gap passes into these energies. This capture is at the level (+1/0), 4.04 eV above the valence-band top and 1.25 eV below the conduction-band bottom. That isn't among the levels above, since the state at a charge of 0 misses being stable by 0.29 eV where it comes nearest. In that state the electron traps itself. 72% of its orbital is on one Bi, with 8% on one O nearby. The Bi's 5 bonds to O, of 2.20 to 2.57 Å, change by between −0.01 and +0.60 Å.", "At a charge of −1 at least one starting structure didn't settle, or rearranged the whole cell, and is left out.", "With the Fermi level at the valence-band top, the formation energy is 2.23 eV at a charge of 0. By these runs that charge is never stable.", "H₂ is taken as no richer than at 1000 K and 1 bar, and all else is at 0 K. Steam and hydrogen's other gaseous compounds are counted only as solids at 0 K, so in a crystal that hydrogen reduces easily the true formation energy is higher. With the Fermi level less than 1.80 eV above the valence-band top its energy is below zero, so it would form until it had pushed the Fermi level back.", "The remaining notes are on the crystal's structure and ground state.", "The crystal's relaxation moved far from the starting structure.", "Without spin–orbit coupling, a wide gap in r²SCAN of an oxide of Bi is typically within about 10% of the measured edge of absorption."]}, "run_times": {"this_property": ["Our DFT code, r²SCAN single point (12 atoms, 60 k-points): 10 s on 4 vCPUs (Intel Xeon).", "Our DFT code, HSE06 single point with band energies (12 atoms, 45 k-points, bands at 8 k-points): 61 s on 16 vCPUs (AMD EPYC).", "Our DFT code, r²SCAN single point with band energies (12 atoms, 108 k-points, bands at 4 k-points): 9 s on 4 vCPUs (AMD EPYC).", "Our DFT code, r²SCAN DFPT Γ-point phonons, permittivity and Born charges with their ground state (12 atoms, 60 k-points, further k-points of its own for the field's response): 26 s on 16 vCPUs (AMD EPYC).", "pydefect, finite-size charge corrections, 19 runs: 2 to 4 s each on 4 vCPUs (AMD EPYC), summing to 46 s.", "Its runs, timed or not, include those on the perfect crystal, and any on an element, but not those behind its hull of competing phases."]}}